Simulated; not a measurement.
{"formula": "Nb3Ni5Sb5", "space_group": "C2", "property": "relaxed structure and formation energy", "method": {"name": "r²SCAN", "program": "dft", "known_error": "On compounds other than oxides and halides in our tests, it missed measured formation enthalpies by 0.06 eV per atom and volumes by 1.6% on average. Its competing phases and elements may have used any of our builds. Put on one zero, their energies agreed within 0.13 meV per atom in nine of ten, but about one magnetic run in fifty ended in another state."}, "notes": ["A learned potential took the relaxation's first steps, and DFT finished it. No distortion of lower symmetry was looked for, except any that an order of spins or orbitals brings, so the crystal may be unstable against one.", "The values with spin–orbit coupling rest on a further run, with no atom moved. All the others leave it out.", "The hull is built from a list of measured and predicted phases of these elements, in the same method. Most of those were relaxed by a learned potential and then loosely by DFT, which in a few left the potential's cell as it was.", "In our tests the cohesive energies of 22 transition metals missed by 0.4 eV per atom on average, and a compound carries its elements' errors in proportion.", "A label such as Nb1 counts that element's sites, in the structure's order.", "The formation energy is relative to bcc Nb, ferromagnetic fcc Ni and rhombohedral Sb.", "Our list of phases has no other structure of this formula, so none was compared."], "caution": "Some of these results are doubtful; see the notes after them.", "values": {"formation_energy_eV_per_atom": -0.367, "energy_above_hull_meV_per_atom": 0, "cohesive_energy_eV_per_atom": 4.62, "band_gap_eV": 0.54, "gap_is_direct": false, "least_direct_gap_eV": 0.75, "density_g_per_cm3": 7.71, "volume_Å3_per_atom": 19.57, "magnetic_order": "none", "formation_energy_with_spin_orbit_eV_per_atom": -0.364, "band_gap_with_spin_orbit_eV": 0.54, "least_direct_gap_with_spin_orbit_eV": 0.73, "dimensions_of_bonding": 3, "is_polar": true, "nearest_neighbours_Å": {"Nb–Ni": 2.43, "Ni–Sb": 2.51}, "neighbours": {"Nb1 and Nb2": "4 Ni at 2.43 to 2.55 Å and 6 Sb at 2.92 to 3.10 Å", "Ni1 and Ni2": "2 Nb at 2.43 to 2.46 Å and 4 Sb at 2.51 to 2.57 Å", "Ni3": "3 Nb (1 at 2.49, 1 at 2.51 and 1 at 2.55 Å) and 4 Sb (1 at 2.56, 2 at 2.58 and 1 at 2.64 Å)", "Sb1 and Sb2": "4 Ni at 2.51 to 2.58 Å and 4 Nb at 2.94 to 3.10 Å", "Sb3": "4 Ni at 2.55 to 2.64 Å and 3 Nb (1 at 2.92, 1 at 2.96 and 1 at 3.04 Å)"}, "shortest_distances_of_other_pairs_Å": {"Sb–Sb": 3.76, "Ni–Ni": 3.95}, "lowest_mixture_of_other_formulas": [{"formula": "NiSb", "space_group": "P6_3/mmc", "share_of_atoms": 0.478, "formation_energy_eV_per_atom": -0.255, "structure_is_from": "the Materials Project"}, {"formula": "Nb5Sb4", "space_group": "I4/m", "share_of_atoms": 0.328, "formation_energy_eV_per_atom": -0.367, "structure_is_from": "the Materials Project"}, {"formula": "NbNi3", "space_group": "Pmmn", "share_of_atoms": 0.194, "formation_energy_eV_per_atom": -0.281, "structure_is_from": "the Materials Project"}], "energy_above_that_mixture_meV_per_atom": -70}, "structure": {"cell": {"a": 13.039, "b": 5.946, "c": 9.236, "beta": 134.72}, "sites": [["Nb", "2a", 0, 0, 0], ["Nb", "4c", 0.1007, 0.5076, 0.7979], ["Ni", "2b", 0, 0.2898, 0.5], ["Ni", "4c", 0.0833, 0.7581, 0.2804], ["Ni", "4c", 0.1939, 0.2419, 0.0853], ["Sb", "2a", 0, 0.4993, 0], ["Sb", "4c", 0.0975, 0.008, 0.7755], ["Sb", "4c", 0.2077, 0.5118, 0.5928]], "relaxed_in": "r²SCAN", "before_relaxation": {"source": "a calculated one from the Open Quantum Materials Database", "space_group": "C2", "cell": {"a": 13.091, "b": 5.976, "c": 9.287, "beta": 134.73}, "sites": [["Nb", "2a", 0, 0, 0], ["Nb", "4c", 0.1008, 0.5065, 0.7982], ["Ni", "2b", 0, 0.2863, 0.5], ["Ni", "4c", 0.0855, 0.758, 0.283], ["Ni", "4c", 0.1941, 0.2422, 0.086], ["Sb", "2a", 0, 0.4999, 0], ["Sb", "4c", 0.0971, 0.0069, 0.7748], ["Sb", "4c", 0.2077, 0.5123, 0.5929]]}}, "notes_on_the_results": {"notes": ["With a gap as narrow as this crystal's, r²SCAN can put the wrong valley lowest, as it does in Ge.", "The relaxed crystal is itself among the listed phases, one from OQMD.", "No moments survive from a start with parallel spins.", "The band gap is indirect, from the zone-boundary point k = (0.5, 0.5, −0.5) to a point near k = (0.45, 0, 0.16). The least direct gap lies at a point near k = (0.45, 0, 0.16). Here k is in the reciprocal axes of the conventional cell.", "Without spin–orbit coupling, a narrow gap in r²SCAN of a compound of Sb, Te, Hg or Tl can be too wide as well as too narrow."]}, "run_times": {"relaxation_and_ground_state": ["The learned potential PET-OMat, first guess at the structure, which DFT may not use (13 atoms): 9 s on 4 vCPUs (AMD EPYC).", "r²SCAN single point, 3 runs (13 atoms): from 17 s (45 k-points) to 37 s (160 k-points) on 4 vCPUs (AMD EPYC), summing to 78 s.", "r²SCAN single point (13 atoms, 192 k-points): 15 s on 16 vCPUs (AMD EPYC).", "r²SCAN relaxation (13 atoms, 100 k-points, 4 steps): 15 s on 16 vCPUs (AMD EPYC).", "r²SCAN single point with band energies, 3 runs (13 atoms, 96 k-points): from 12 s (bands at 35 k-points) to 29 s (bands at 158 k-points) on 16 vCPUs (AMD EPYC), summing to 55 s.", "r²SCAN+SOC single point with band energies (13 atoms, 45 k-points, bands at 10 k-points): 23 s on 16 vCPUs (AMD EPYC).", "Together these used 35 vCPU-minutes."]}}